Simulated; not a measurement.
{"formula": "La2ZnRuO6", "space_group": "R-3", "property": "Mössbauer parameters", "of": {"nucleus": "99Ru"}, "method": {"name": "r²SCAN", "program": "dft", "known_error": "In our tests its isomer shifts missed 11 measured ones by 0.06 mm/s on average, of a range of 1.9."}, "notes": ["The parameters are for atoms at rest. Velocities are for the γ ray of 89.4 keV. The coupling is eQVzz, for the excited level's tabulated quadrupole moment Q of +231 mb (Stone, IAEA, INDC(NDS)-0833, 2021).", "The hyperfine field rests on the calculated magnetic order, leaves out its orbital and dipolar parts, which can be as large, and isn't given as a value. In our tests on two oxides, with parallel spins, it was 0.9 and 2.9 times the measured one.", "The isomer shift is against Ru metal, from the density at the nucleus by a straight line that is fitted to the measured shifts of 11 sites. Four of those are complex ions, which we calculated in salts of our own choice. We haven't compared this nucleus's calculated couplings with measured ones.", "The gradients are those of the magnetic state, whose order, uneven filling of the orbitals or slight distortion can give a site a gradient or an asymmetry that the structure's symmetry forbids.", "The gradient at Ru depends on how its open d shell is filled, which spin–orbit coupling, left out here, can change. In our tests on four salts of Fe with nearly degenerate d orbitals, the splittings were mostly 1.6 to 3 times too large.", "The remaining notes are on the crystal's structure and ground state.", "r²SCAN can choose the wrong magnetic order, or give one to a crystal that really has none."], "caution": "The crystal's structure or ground state is in some doubt; see the notes after the results.", "structure": {"cell": {"a": 5.707, "c": 13.172}, "sites": [["La", "6c", 0, 0, 0.2519], ["Zn", "3a", 0, 0, 0], ["Ru", "3b", 0, 0, 0.5], ["O", "18f", 0.0057, 0.4224, 0.2482]], "relaxed_in": "r²SCAN", "starting_structure": "a calculated one from the Alexandria database"}, "values": {"sites": {"Ru": {"isomer_shift_mm_per_s": -0.25, "quadrupole_coupling_mm_per_s": -1.35, "Vzz_1e21_V_per_m2": -17.4, "asymmetry": 0, "Vzz_axis": "along c", "contact_hyperfine_field_T": null}}}, "ground_state": {"method": "r²SCAN", "program": "dft", "energy_above_hull_meV_per_atom": 11, "magnetic_order": "ferromagnetic"}, "notes_on_the_results": {"notes": ["At Ru the calculation gives a contact hyperfine field of −37.2 T, counted as positive along the crystal's net spin moment.", "By Löwdin's projections, Ru's d orbitals hold 6.22 electrons, and dxy + dx²−y² − (dxz + dyz)/2 − dz² is −0.60, with z along the axis of Vzz. These counts move charge from anions to cations, so they compare only between sites with like neighbours, and to about 0.03 electron. A positive imbalance makes Vzz more positive, but uneven p orbitals, which aren't counted, often outweigh it.", "The remaining notes are on the crystal's structure and ground state.", "Without a U, the gap in r²SCAN of a compound with moments on an open d shell can be several times too narrow.", "The ground state leaves out spin–orbit coupling, which is strong on Ru, and can change or remove the moments, and with them the order and any gap."]}, "run_times": {"this_property": ["r²SCAN single point with electric field gradients (10 atoms, 8×8×8 k-mesh, spin-polarised): 17 s on 16 vCPUs (AMD EPYC).", "r²SCAN single point (10 atoms, 8×8×8 k-mesh, spin-polarised): 29 s on 16 vCPUs (AMD EPYC).", "Together these used 12 vCPU-minutes."]}}